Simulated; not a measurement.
{"formula": "Sr5Sn2As6", "space_group": "Pbam", "property": "band gap", "method": {"name": "HSE06, without phonons or spin–orbit coupling, but for the values that name the coupling", "program": "dft"}, "notes": ["The change that spin–orbit coupling makes to the gap is from HSE06 made self-consistent with it.", "Coordinates of k are in the reciprocal axes of the conventional cell."], "values": {"band_gap_eV": 0.68, "gap_type": "indirect", "valence_top_at": "zone-boundary point k = (0, 0.5, 0)", "conduction_bottom_at": "Γ", "least_direct_gap_eV": 0.72, "least_direct_gap_at": "Γ", "band_gap_with_spin_orbit_eV": 0.66, "gap_type_with_spin_orbit": "direct, or nearly so", "least_direct_gap_with_spin_orbit_eV": 0.66}, "structure": {"cell": {"a": 12.466, "b": 14.123, "c": 4.248}, "sites": [["Sr", "2a", 0, 0, 0], ["Sr", "4g", 0.1213, 0.2417, 0], ["Sr", "4g", 0.1293, 0.5681, 0], ["Sn", "4h", 0.2143, 0.8955, 0.5], ["As", "4g", 0.1315, 0.8039, 0], ["As", "4h", 0.0768, 0.397, 0.5], ["As", "4h", 0.1702, 0.0774, 0.5]], "relaxed_in": "r²SCAN+rVV10", "starting_structure": "a measured one from the Crystallography Open Database"}, "ground_state": {"method": "r²SCAN+rVV10", "program": "dft", "energy_above_hull_meV_per_atom": 0, "band_gap_eV": 0.39, "band_gap_with_spin_orbit_eV": 0.38, "magnetic_order": "none"}, "notes_on_the_results": {"notes": ["At their nearest, the two edges' k-points lie 0.22 Å⁻¹ apart."], "on_the_method": {"known_error": "In our tests on 27 semiconductors to which it gave under 1 eV, HSE06 missed the measured gap by 0.2 eV on average."}}, "run_times": {"this_property": ["HSE06 single point with band energies (26 atoms, 12 k-points, bands at 3 k-points): 42 s on 32 vCPUs (AMD EPYC).", "HSE06 single point with band energies (26 atoms, 6 k-points, bands at 2 k-points): 35 s on 16 vCPUs (AMD EPYC).", "HSE06+SOC single point with band energies (26 atoms, 6 k-points, bands at 2 k-points): 4.7 min on 32 vCPUs (Intel Xeon).", "Together these used 3.0 vCPU-hours."]}}